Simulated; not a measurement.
{"material": "amorphous La₁O₁.₀₉N₀.₂₇ on monolayer MoTe₂", "family": "amorphous insulators on monolayer channels", "design": {"channel": "MoTe2", "host": "La", "guest": "La", "share": 0.5, "nitrogen": 0.2}, "what": "one periodic stack of partly crystallised La₁O₁.₀₉N₀.₂₇ and monolayer MoTe₂, with two interfaces", "formula": "La53Mo12H8N15O61Te24", "method": "A stack is periodic, with one perfect trigonal prismatic sheet of 12 formula units between the two faces of a film of the insulator. The film was melted and quenched alone by the learned potential PET-MAD, with every mass set to 25 u, and four hydrogens on each face, which extra anions balance (two H₂O in an oxide). Restraints kept it within 21 Å, the anions apart, and each hydrogen on an anion near its face. That potential, with D3's dispersion, laid the sheet on the film and set the stack's height. Then r²SCAN+rVV10 relaxed its atoms for up to about eight steps at Γ, and r²SCAN at one other k-point lined up the sheet and the film's middle by the potentials at their atoms. The insulator's edges are medians over 6 cells of the glass alone, which PET-MAD quenched and r²SCAN relaxed. They are from PBE0 with 1/ε∞ of exact exchange, in one snapshot of PET-MAD's zero-point and 300 K vibrations. The sheet is cut from the 2H crystal, as r²SCAN+rVV10 relaxes that. Its edges are the free sheet's in HSE06, each moved as spin–orbit coupling moves r²SCAN's. The code is our DFT code, but for the crystal, the spin–orbit shifts and the glass's ε∞, which are VASP's.", "check_against_measurements": {"summary": "This method failed its check, against 20 barriers for holes by photoemission on MoS₂ and WS₂ of one or more layers. A change of insulator was 1.31 eV off (root mean square), where 0.5 was allowed and predicting no change gives 1.28. The values were 1.0 eV off, and the worst, one each of TiO₂ and ZnO, 2.5 eV. Three changes of channel on silica were 0.95 eV off, against 0.57. Six conduction edges by internal photoemission were from 0.4 eV too low to 1.4 eV too high. These figures are from before hydrogen was tethered to the anions in the melt. The channel's gap, which the barrier for electrons subtracts, is unchecked, as are the density, the permittivity and the bonds.", "properties": {}}, "caveats": ["The barriers rest on the dipoles of the film's faces, which the potential and the assumed amount of hydrogen set, and the standard errors leave that out. The potential feels no long-range field, and nothing keeps a film unpolarised. So a stack's barriers are for the film's middle, between faces whose own can differ by 2 eV. An insulator that is grown on a sheet may meet it quite differently, and its screening of the sheet's gap isn't included.", "A stack has a gap if r²SCAN gives it over 0.3 eV at its one k-point. The others are averaged in, and the mean is unsound if they are the majority.", "By our own rule, a cell is partly crystallised if its cations' strongest Bragg peak is over half a perfect crystal's. Glassy ones have 0.15 to 0.4 of it, and some lie between.", "The hybrid's gaps of these glasses can miss those of real films by about 2 eV either way. Silica's is 9.9 eV against a measured 8.9 (Afanas'ev and Stesmans, 2000).", "The quick quench leaves defects in some films, such as molecules of water, or silicon with under four anions."], "this_stack": {"electron_barrier_ev": null, "hole_barrier_ev": null, "r2scan_gap_at_one_k_point_ev": 0.125}, "mean_of_all_stacks": {"electron_barrier_ev": null, "hole_barrier_ev": null, "percent_with_a_gap": 0.0}, "partly_crystallised": true, "strongest_bragg_peak_of_the_cations": 0.702, "closest_pair_across_without_hydrogen": {"atoms": "Te–N", "angstrom": 2.51}, "hydrogens_on_no_anion": 0, "oxygens_with_two_or_more_hydrogens": 0, "quench_ps": 15.3, "structure_from_learned_potential": {"lattice_angstrom": [[12.271, 0.0, 0.0], [-6.135, 10.627, 0.0], [0.0, 0.0, 26.284]], "sites_fractional": [["Mo", 0.1642, 0.6714, 0.067], ["Te", 0.8288, 0.3349, 0.9968], ["Te", 0.8277, 0.3353, 0.1347], ["Mo", 0.3247, 0.9964, 0.0653], ["Te", 0.9977, 0.6684, 0.9975], ["Te", 0.9968, 0.6703, 0.135], ["Mo", 0.1684, 0.1683, 0.0642], ["Te", 0.8281, 0.8337, 0.9969], ["Te", 0.8281, 0.8349, 0.133], ["Mo", 0.3307, 0.5055, 0.0663], ["Te", 0.9992, 0.1694, 0.9972], ["Te", 0.001, 0.1662, 0.1316], ["Mo", 0.4996, 0.8371, 0.0658], ["Te", 0.1598, 0.5018, 0.0004], ["Te", 0.16, 0.5, 0.1347], ["Mo", 0.501, 0.3422, 0.0648], ["Te", 0.1612, 0.9969, 0.9964], ["Te", 0.1625, 0.0008, 0.1339], ["Mo", 0.6618, 0.6664, 0.0655], ["Te", 0.3335, 0.3412, 0.997], ["Te", 0.3337, 0.3394, 0.1314], ["Mo", 0.8296, 0.0024, 0.0648], ["Te", 0.4963, 0.6685, 0.9971], ["Te", 0.4979, 0.67, 0.1345], ["Mo", 0.6644, 0.1697, 0.0659], ["Te", 0.3309, 0.8334, 0.9971], ["Te", 0.3334, 0.8368, 0.1345], ["Mo", 0.831, 0.5024, 0.0662], ["Te", 0.4928, 0.1677, 0.9994], ["Te", 0.4913, 0.1685, 0.1309], ["Mo", 0.9959, 0.835, 0.0657], ["Te", 0.6673, 0.5039, 0.9961], ["Te", 0.6654, 0.5032, 0.1353], ["Mo", 0.9925, 0.3327, 0.0662], ["Te", 0.664, 0.0039, 0.9966], ["Te", 0.6661, 0.0049, 0.1344], ["La", 0.4294, 0.6128, 0.615], ["O", 0.5843, 0.5694, 0.6503], ["La", 0.3492, 0.7278, 0.7244], ["O", 0.19, 0.185, 0.6709], ["La", 0.0036, 0.0787, 0.7334], ["La", 0.8273, 0.9949, 0.2701], ["La", 0.1407, 0.647, 0.8403], ["La", 0.2752, 0.0015, 0.5187], ["O", 0.9196, 0.2284, 0.2412], ["N", 0.0085, 0.1057, 0.3273], ["O", 0.3502, 0.7375, 0.8084], ["La", 0.4448, 0.9553, 0.8349], ["La", 0.1104, 0.656, 0.6154], ["N", 0.2283, 0.8536, 0.2684], ["O", 0.5765, 0.5336, 0.2914], ["O", 0.2472, 0.4843, 0.6701], ["O", 0.3132, 0.0672, 0.4364], ["N", 0.6568, 0.358, 0.5931], ["O", 0.7924, 0.6105, 0.5336], ["La", 0.9178, 0.1829, 0.3892], ["O", 0.7894, 0.9548, 0.7103], ["O", 0.1381, 0.659, 0.36], ["La", 0.4655, 0.6295, 0.8449], ["O", 0.4599, 0.963, 0.3707], ["N", 0.6627, 0.3639, 0.3487], ["O", 0.545, 0.7948, 0.6675], ["O", 0.1277, 0.6316, 0.7479], ["O", 0.3486, 0.4067, 0.5788], ["O", 0.0321, 0.4467, 0.5794], ["La", 0.7698, 0.5886, 0.6195], ["O", 0.8867, 0.7944, 0.6584], ["N", 0.7754, 0.9874, 0.4378], ["O", 0.7806, 0.28, 0.742], ["La", 0.0885, 0.9496, 0.6299], ["O", 0.4552, 0.6079, 0.7531], ["O", 0.9534, 0.2519, 0.666], ["O", 0.2604, 0.5495, 0.2825], ["La", 0.7913, 0.3011, 0.2907], ["La", 0.6727, 0.0588, 0.721], ["La", 0.769, 0.9652, 0.8581], ["O", 0.5465, 0.8632, 0.2765], ["La", 0.6654, 0.7255, 0.725], ["La", 0.5271, 0.1875, 0.4014], ["O", 0.5616, 0.5152, 0.8742], ["La", 0.4403, 0.2848, 0.6154], ["La", 0.993, 0.7243, 0.7314], ["O", 0.466, 0.6619, 0.3683], ["La", 0.4785, 0.656, 0.2803], ["O", 0.27, 0.3627, 0.3568], ["N", 0.502, 0.3703, 0.4528], ["La", 0.6783, 0.3928, 0.727], ["La", 0.9008, 0.5147, 0.3786], ["N", 0.4513, 0.9584, 0.7221], ["La", 0.4543, 0.9418, 0.6172], ["La", 0.1417, 0.9651, 0.8385], ["O", 0.1071, 0.2935, 0.76], ["La", 0.9786, 0.7194, 0.4918], ["La", 0.46, 0.9895, 0.2803], ["O", 0.0037, 0.911, 0.4678], ["O", 0.3341, 0.3684, 0.8146], ["N", 0.5568, 0.8468, 0.8853], ["La", 0.6844, 0.3981, 0.5035], ["O", 0.4543, 0.9751, 0.5259], ["La", 0.5911, 0.5177, 0.3845], ["O", 0.1016, 0.9364, 0.3592], ["O", 0.9866, 0.7175, 0.8212], ["La", 0.0337, 0.4051, 0.4961], ["La", 0.124, 0.2896, 0.6185], ["O", 0.2048, 0.1545, 0.5337], ["La", 0.1376, 0.9966, 0.2748], ["La", 0.0983, 0.2793, 0.8485], ["La", 0.3273, 0.3872, 0.7319], ["O", 0.6782, 0.0532, 0.808], ["O", 0.4638, 0.2891, 0.7034], ["La", 0.6103, 0.8934, 0.3736], ["O", 0.2391, 0.5147, 0.8769], ["O", 0.0836, 0.8104, 0.5665], ["O", 0.5716, 0.1667, 0.8813], ["N", 0.8175, 0.6563, 0.3779], ["La", 0.1201, 0.6252, 0.2738], ["O", 0.9064, 0.5469, 0.2829], ["La", 0.9889, 0.07, 0.5091], ["La", 0.2434, 0.5316, 0.3846], ["O", 0.7622, 0.6027, 0.7474], ["La", 0.3648, 0.7498, 0.5068], ["La", 0.2254, 0.1633, 0.3852], ["O", 0.745, 0.0966, 0.3288], ["N", 0.3169, 0.7275, 0.5916], ["N", 0.361, 0.1399, 0.3266], ["O", 0.6673, 0.3882, 0.8135], ["O", 0.6812, 0.0728, 0.6232], ["O", 0.9623, 0.0338, 0.597], ["O", 0.8839, 0.2034, 0.5363], ["O", 0.2387, 0.8535, 0.8675], ["La", 0.7814, 0.268, 0.838], ["O", 0.7326, 0.8268, 0.3257], ["La", 0.6788, 0.0514, 0.5059], ["O", 0.09, 0.2461, 0.4554], ["La", 0.7456, 0.9177, 0.618], ["O", 0.8863, 0.1807, 0.8786], ["N", 0.5943, 0.1982, 0.2465], ["La", 0.485, 0.3047, 0.2749], ["La", 0.3145, 0.3622, 0.4927], ["La", 0.8974, 0.8779, 0.3886], ["O", 0.3448, 0.0641, 0.6117], ["O", 0.9279, 0.8679, 0.2567], ["O", 0.9932, 0.4168, 0.8191], ["O", 0.2105, 0.8006, 0.4718], ["La", 0.4474, 0.2895, 0.8546], ["O", 0.0983, 0.9509, 0.7441], ["O", 0.9165, 0.501, 0.4681], ["La", 0.2402, 0.8739, 0.3866], ["N", 0.2575, 0.5283, 0.4759], ["O", 0.2182, 0.1724, 0.8881], ["O", 0.5893, 0.8421, 0.5542], ["O", 0.2488, 0.2226, 0.2457], ["O", 0.9024, 0.5192, 0.6678], ["La", 0.3242, 0.0556, 0.7212], ["La", 0.8275, 0.2954, 0.6118], ["O", 0.9916, 0.0555, 0.8189], ["N", 0.9986, 0.3792, 0.3456], ["N", 0.346, 0.0888, 0.8073], ["La", 0.802, 0.6639, 0.2832], ["La", 0.1277, 0.3177, 0.2868], ["O", 0.1627, 0.821, 0.6705], ["La", 0.0124, 0.4117, 0.731], ["La", 0.7555, 0.606, 0.8392], ["O", 0.6739, 0.2154, 0.4653], ["O", 0.6968, 0.7557, 0.8146], ["H", 0.2422, 0.2301, 0.2093], ["H", 0.2342, 0.8562, 0.2291], ["H", 0.618, 0.186, 0.2105], ["H", 0.9189, 0.2412, 0.205], ["H", 0.2007, 0.1559, 0.9238], ["H", 0.5807, 0.1463, 0.9158], ["H", 0.2378, 0.5153, 0.9136], ["H", 0.4991, 0.8266, 0.9161]]}, "structure_after_r2scan": {"lattice_angstrom": [[12.271, 0.0, 0.0], [-6.135, 10.627, 0.0], [0.0, 0.0, 26.284]], "sites_fractional": [["Mo", 0.108, 0.6496, 0.0627], ["Te", 0.7778, 0.3174, 0.9944], ["Te", 0.7782, 0.3162, 0.1299], ["Mo", 0.2729, 0.9809, 0.0609], ["Te", 0.9423, 0.65, 0.994], ["Te", 0.9437, 0.6536, 0.1319], ["Mo", 0.1139, 0.1474, 0.0607], ["Te", 0.7751, 0.8142, 0.9912], ["Te", 0.7735, 0.8181, 0.1284], ["Mo", 0.2745, 0.491, 0.0623], ["Te", 0.9473, 0.1512, 0.9928], ["Te", 0.9422, 0.1427, 0.1255], ["Mo", 0.4501, 0.8222, 0.06], ["Te", 0.1059, 0.4857, 0.9937], ["Te", 0.1077, 0.4842, 0.1319], ["Mo", 0.4472, 0.3219, 0.062], ["Te", 0.107, 0.9783, 0.9923], ["Te", 0.1106, 0.9827, 0.1305], ["Mo", 0.6098, 0.6475, 0.0607], ["Te", 0.2801, 0.3254, 0.995], ["Te", 0.2769, 0.3224, 0.127], ["Mo", 0.7692, 0.9809, 0.058], ["Te", 0.446, 0.6529, 0.9925], ["Te", 0.4465, 0.6545, 0.1293], ["Mo", 0.6103, 0.1485, 0.0622], ["Te", 0.2765, 0.8149, 0.9931], ["Te", 0.2804, 0.8179, 0.1286], ["Mo", 0.7784, 0.4853, 0.0634], ["Te", 0.4411, 0.1508, 0.9946], ["Te", 0.44, 0.1496, 0.1289], ["Mo", 0.9429, 0.8177, 0.0621], ["Te", 0.614, 0.4823, 0.9929], ["Te", 0.6116, 0.485, 0.1316], ["Mo", 0.9456, 0.3183, 0.0618], ["Te", 0.6083, 0.9807, 0.9858], ["Te", 0.6119, 0.985, 0.1302], ["La", 0.4364, 0.6211, 0.6188], ["O", 0.647, 0.6664, 0.6379], ["La", 0.3566, 0.7451, 0.7285], ["O", 0.2025, 0.1882, 0.6716], ["La", 0.0151, 0.0796, 0.732], ["La", 0.8327, 0.0, 0.2728], ["La", 0.154, 0.6487, 0.8442], ["La", 0.2915, 0.0057, 0.5177], ["O", 0.9273, 0.2358, 0.2415], ["N", 0.0147, 0.1141, 0.3304], ["O", 0.3695, 0.7428, 0.8157], ["La", 0.4551, 0.9696, 0.834], ["La", 0.1277, 0.6605, 0.6154], ["N", 0.2469, 0.8591, 0.2702], ["O", 0.5945, 0.547, 0.29], ["O", 0.2469, 0.4825, 0.6723], ["O", 0.3237, 0.0784, 0.4366], ["N", 0.6728, 0.3657, 0.5962], ["O", 0.8228, 0.6175, 0.5374], ["La", 0.92, 0.1892, 0.3921], ["O", 0.8018, 0.9507, 0.71], ["O", 0.1513, 0.6623, 0.3614], ["La", 0.4687, 0.6152, 0.8429], ["O", 0.4729, 0.9659, 0.3744], ["N", 0.6669, 0.3656, 0.3484], ["O", 0.5432, 0.8206, 0.6711], ["O", 0.1404, 0.6306, 0.7557], ["O", 0.3714, 0.4183, 0.5838], ["O", 0.0455, 0.4473, 0.5817], ["La", 0.7907, 0.5985, 0.6216], ["O", 0.9375, 0.7897, 0.6608], ["N", 0.791, 0.9907, 0.4385], ["O", 0.7909, 0.2749, 0.742], ["La", 0.1126, 0.9608, 0.6289], ["O", 0.4646, 0.6084, 0.7492], ["O", 0.9665, 0.247, 0.6678], ["O", 0.2705, 0.5503, 0.2809], ["La", 0.7968, 0.3097, 0.29], ["La", 0.6801, 0.0522, 0.721], ["La", 0.7848, 0.9662, 0.8587], ["O", 0.5669, 0.8728, 0.2767], ["La", 0.6757, 0.7326, 0.728], ["La", 0.5386, 0.1926, 0.4047], ["O", 0.5761, 0.518, 0.8763], ["La", 0.4483, 0.2811, 0.6134], ["La", 0.0158, 0.7274, 0.7321], ["O", 0.474, 0.6683, 0.3678], ["La", 0.4906, 0.6616, 0.2805], ["O", 0.2918, 0.3662, 0.3538], ["N", 0.5267, 0.3813, 0.4574], ["La", 0.6965, 0.3953, 0.7268], ["La", 0.9191, 0.5215, 0.3807], ["N", 0.4653, 0.9725, 0.7381], ["La", 0.4638, 0.9406, 0.6161], ["La", 0.1504, 0.9693, 0.8381], ["O", 0.1183, 0.2902, 0.7621], ["La", 0.0026, 0.7279, 0.4917], ["La", 0.4794, 0.0028, 0.2844], ["O", 0.0317, 0.9238, 0.4671], ["O", 0.352, 0.3891, 0.8174], ["N", 0.579, 0.8557, 0.9062], ["La", 0.7104, 0.4088, 0.5057], ["O", 0.4721, 0.9854, 0.5257], ["La", 0.6062, 0.5226, 0.3868], ["O", 0.107, 0.9374, 0.3561], ["O", 0.9958, 0.7207, 0.8231], ["La", 0.0518, 0.4091, 0.4981], ["La", 0.1372, 0.2957, 0.6182], ["O", 0.2229, 0.1645, 0.5417], ["La", 0.1504, 0.9973, 0.2729], ["La", 0.1078, 0.283, 0.8496], ["La", 0.3339, 0.3865, 0.7327], ["O", 0.6909, 0.0491, 0.8099], ["O", 0.4812, 0.309, 0.7019], ["La", 0.6195, 0.8944, 0.3761], ["O", 0.2468, 0.5142, 0.8824], ["O", 0.1112, 0.8214, 0.5664], ["O", 0.5834, 0.1767, 0.884], ["N", 0.8327, 0.66, 0.3823], ["La", 0.1338, 0.6297, 0.2759], ["O", 0.9187, 0.5522, 0.2838], ["La", 0.0081, 0.0751, 0.5108], ["La", 0.2571, 0.5308, 0.3855], ["O", 0.7719, 0.6072, 0.7448], ["La", 0.3844, 0.7553, 0.5041], ["La", 0.2234, 0.1636, 0.3862], ["O", 0.7486, 0.1058, 0.3303], ["N", 0.3282, 0.7256, 0.5868], ["N", 0.3713, 0.1341, 0.3268], ["O", 0.6846, 0.3933, 0.8142], ["O", 0.6918, 0.0763, 0.6206], ["O", 0.9682, 0.0186, 0.597], ["O", 0.9072, 0.2059, 0.5373], ["O", 0.2481, 0.8599, 0.8672], ["La", 0.7915, 0.2669, 0.8373], ["O", 0.7443, 0.8285, 0.3276], ["La", 0.6963, 0.0614, 0.5087], ["O", 0.1129, 0.246, 0.453], ["La", 0.7481, 0.9046, 0.6165], ["O", 0.8946, 0.1792, 0.8808], ["N", 0.598, 0.2081, 0.2445], ["La", 0.4891, 0.3091, 0.2801], ["La", 0.3362, 0.3694, 0.4955], ["La", 0.9086, 0.883, 0.3915], ["O", 0.357, 0.0651, 0.6138], ["O", 0.936, 0.8775, 0.254], ["O", 0.0059, 0.4126, 0.8216], ["O", 0.2292, 0.8086, 0.4704], ["La", 0.4615, 0.2941, 0.8556], ["O", 0.1183, 0.9562, 0.7437], ["O", 0.9422, 0.5105, 0.4697], ["La", 0.253, 0.8824, 0.385], ["N", 0.2763, 0.5298, 0.477], ["O", 0.23, 0.1759, 0.8876], ["O", 0.5984, 0.8465, 0.5532], ["O", 0.2574, 0.2219, 0.2451], ["O", 0.9182, 0.5146, 0.6742], ["La", 0.3412, 0.0651, 0.7228], ["La", 0.8399, 0.2972, 0.6153], ["O", 0.9948, 0.0512, 0.8195], ["N", 0.0117, 0.3829, 0.3467], ["N", 0.358, 0.1012, 0.8089], ["La", 0.8168, 0.6741, 0.2867], ["La", 0.1351, 0.3188, 0.2873], ["O", 0.2135, 0.8194, 0.6755], ["La", 0.0273, 0.4134, 0.7317], ["La", 0.7707, 0.6098, 0.8372], ["O", 0.7026, 0.2265, 0.4636], ["O", 0.7005, 0.7547, 0.8178], ["H", 0.2599, 0.2409, 0.2092], ["H", 0.2594, 0.8569, 0.2313], ["H", 0.6198, 0.1951, 0.2082], ["H", 0.9291, 0.2439, 0.205], ["H", 0.2079, 0.1526, 0.9226], ["H", 0.5908, 0.1484, 0.9174], ["H", 0.2605, 0.5155, 0.9184], ["H", 0.4832, 0.8157, 0.91]]}, "definitions": "The barrier for holes is the channel's valence edge less the insulator's, and that for electrons is the insulator's conduction edge less the channel's. By our own rule, the glass's valence edge passes over one filled level for every 20 anions, which in oxides usually puts it 0.2 to 0.7 eV under the highest, and with nitrogen can put it further. Its conduction edge passes over up to as many empty levels that are spread over fewer than ten atoms.", "notes_on_the_results": {"why_null": "Most of this design's stacks have no gap, so charge can cross their interfaces and pin the line-up. The mean barriers are left null, as are those of each stack with no gap."}, "run_times": ["r²SCAN and HSE06 on the channel in our DFT code, 2 runs (3 to 12 atoms): 17 to 235 s each on 16 vCPUs (AMD EPYC, Intel Xeon).", "melt, quench and vibrations of the glass with PET-MAD, 6 runs (92 atoms): 1,346 to 2,414 s each on 4 vCPUs (AMD EPYC).", "r²SCAN relaxation of the glass in our DFT code, 6 runs (92 atoms): 142 to 926 s each on 16 vCPUs (AMD EPYC, Intel Xeon).", "levels of the glass in our DFT code, once with HSE06 and twice with dielectric-dependent PBE0, 6 runs (92 atoms): 283 to 610 s each on 16 vCPUs (AMD EPYC, Intel Xeon).", "melt and quench of the film with PET-MAD, 16 runs (137 atoms): 1,112 to 4,088 s each on 4 vCPUs (AMD EPYC, Intel Xeon).", "relaxation of the sheet on the film with PET-MAD and D3, 16 runs (173 atoms): 159 to 730 s each on 4 vCPUs (AMD EPYC).", "r²SCAN+rVV10 relaxation of the stack in our DFT code, 16 runs (173 atoms): 170 to 827 s each on 16 vCPUs (AMD EPYC, Intel Xeon)."]}